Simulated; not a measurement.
{"formula": "VF4", "space_group": "Pmna", "property": "effective masses", "method": {"name": "r²SCAN+U+rVV10 without spin–orbit coupling or phonons, as the bare bands' conductivity masses, averaged over each edge's carriers at 300 K", "program": "The DFT code and BoltzTraP2 26.3.1"}, "notes": ["The layers lie in the ac plane.", "A carrier's mass is the harmonic mean over directions.", "The distance to the next band is the least at one k-point, among the states within 0.1 eV of the edge.", "The moments are held in their order, which a real crystal may have lost at 300 K. Another order, even of nearly the same energy, can halve or double a heavy mass.", "Values are capped at 50 mₑ. A heavier mass is only rough, and the interpolation's noise can make it far too light.", "These masses can depend strongly on the U, and with the same U two codes differed by a quarter in one of our tests. Real carriers in such a crystal may hop as small polarons, which are left out.", "Coordinates of k are in the reciprocal axes of the conventional cell.", "The remaining notes are on the crystal's structure and ground state.", "In our tests on five chlorides and bromides, the gap in r²SCAN with a U was up to 1.5 eV too narrow. We have tested no fluoride, whose gap may be several eV too narrow.", "r²SCAN+U+rVV10 can choose the wrong magnetic order, or give one to a crystal that really has none.", "A U can give moments to a compound with one d electron that really has none, as it does the metal SrVO₃, and VO₂, whose ions really pair."], "caution": "Some of these results are doubtful; see the notes after them.", "structure": {"cell": {"a": 5.511, "b": 4.808, "c": 4.572}, "sites": [["V", "2a", 0, 0, 0], ["F", "4g", 0.25, 0.1498, 0.25], ["F", "4h", 0, 0.3004, 0.7922]], "relaxed_in": "r²SCAN+U+rVV10 (U = 1 eV on V)", "starting_structure": "a calculated one from the Materials Project"}, "values": {"electron_mass_mₑ": 24, "electron_masses_by_direction_mₑ": {"along a": 18, "along c": 25, "along b": 34}, "electron_mass_within_layers_mₑ": 21, "electron_density_of_states_mass_mₑ": 23, "effective_density_of_conduction_states_at_300_K_per_cm3": 2.8e+21, "conduction_bottom_at": "zone-boundary point k = (0.5, 0.5, 0.5)", "distance_to_the_next_conduction_band_of_its_spin_eV": 0.0, "hole_mass_mₑ": 10, "hole_masses_by_direction_mₑ": {"along a": 3.8, "along c": 46, "along b": "over 50"}, "hole_mass_within_layers_mₑ": 7.0, "hole_density_of_states_mass_mₑ": 18, "effective_density_of_valence_states_at_300_K_per_cm3": 1.9e+21, "valence_top_at": "zone-boundary point k = (0.5, 0.5, 0)", "distance_to_the_next_valence_band_of_its_spin_eV": 2.17}, "ground_state": {"method": "r²SCAN+U+rVV10", "program": "dft", "energy_above_hull_meV_per_atom": 11, "magnetic_order": "antiferromagnetic"}, "notes_on_the_results": {"notes": ["Holes, whose edge lies at the zone-boundary point k = (0.5, 0.5, 0): 3.79 mₑ along a, 45.8 along c and 1600 along b, with a harmonic mean of 10.5. Within the layers the mass runs from 3.79 mₑ along a to 45.8 along c, with a harmonic mean of 6.99. Their density-of-states mass, with all bands and valleys, is 18.0 mₑ. At the edge's own wavevector, the next band of its spin lies 2.49 eV lower. Among the states within 0.1 eV of the edge, that vertical distance falls to about 2.17 eV.", "The gap of these bands, 2.06 eV, is well under HSE06's, 3.98, but HSE06 can overstate the gaps of such compounds, so either may be the nearer.", "The remaining notes are on the crystal's structure and ground state.", "The crystal lies 11 meV per atom above another structure of this formula, a measured one (COD 1539645) in space group P2_1/c."], "on_the_method": {"known_error": "We have no test on magnets or on bands as narrow as its electrons' and holes', whose masses depend strongly on the functional and the U, and whose real carriers often hop as small polarons."}}, "run_times": {"this_property": ["r²SCAN+U+rVV10 single point with band energies, 4 runs (10 atoms, 300 k-points, spin-polarised): from 12 s (bands at 126 k-points) to 16 s (bands at 320 k-points) on 16 vCPUs (AMD EPYC), summing to 53 s.", "BoltzTraP2, band interpolation and Boltzmann transport (10 atoms, 6 bands, 385 irreducible k-points): 7 s on 4 vCPUs (Intel Xeon).", "Together these used 15 vCPU-minutes."]}}